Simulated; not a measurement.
{"formula": "LaTaO4", "space_group": "P2_1/c", "property": "surface energy and band edges", "of": {"face": "(0 1 2)", "termination": "O, with 2 O at 0.73 Å beneath it as cut"}, "method": {"name": "r²SCAN on a slab, with HSE06 for the band edges that are marked so", "program": "dft", "known_error": "In our tests on ten faces, ionisation energies were on average 0.4 eV off in HSE06 and 0.8 in r²SCAN, and up to 1.1 and 1.7 too low (MgO), and seven faces' affinities 0.3 and 0.4 eV off on average, and up to 0.9 and 1.2; the surface energy is untested."}, "notes": ["The band edges are the crystal's own, and leave out the face's states in the gap.", "The cut isn't flat, but goes round some atoms.", "The cut breaks 7.7 La–O (2.41 to 2.55 Å) and 5.8 Ta–O (1.98 to 2.04 Å) bonds per nm², for the two new faces together.", "The slab is bare and stoichiometric. A learned potential (PET-OMat) chose its cut and starting positions, from which r²SCAN relaxed it, with its middle held. A reconstruction may have been missed.", "The values leave out spin–orbit coupling.", "The remaining notes are on the crystal's structure and ground state.", "In a wide-gap oxide of Ti, V, Nb, Ta, Mo or W, the gap in r²SCAN is typically 0 to 15% below the measured edge of absorption, by our tests."], "values": {"surface_energy_J_per_m2": 0.97, "ionisation_energy_eV": 6.94, "electron_affinity_eV": 2.96, "ionisation_energy_hse06_eV": 7.67, "electron_affinity_hse06_eV": 2.61, "gap_at_face_eV": 3.69, "filled_surface_states_above_valence_top_eV": 0.29, "tensile_surface_stress_averaged_over_directions_N_per_m": 1.8, "outer_atoms_move_out_from_slab_middle_A": {"O": -0.23}}, "structure": {"cell": {"a": 7.67, "b": 5.576, "c": 7.822, "beta": 101.4}, "sites": [["La", "4e", 0.1552, 0.2275, 0.4027], ["Ta", "4e", 0.3329, 0.7344, 0.197], ["O", "4e", 0.1183, 0.5171, 0.1686], ["O", "4e", 0.1649, -0.01, 0.1368], ["O", "4e", 0.332, 0.6662, 0.9479], ["O", "4e", 0.4474, 0.083, 0.7894]], "relaxed_in": "r²SCAN", "starting_structure": "a measured one from the Crystallography Open Database", "slab": {"atoms": 144, "thickness_A": 19.0, "surface_cell": {"a": 7.67, "b": 13.62, "gamma": 96.5}}}, "ground_state": {"method": "r²SCAN", "program": "dft", "energy_above_hull_meV_per_atom": 0, "magnetic_order": "none"}, "run_times": {"this_property": ["The learned potential PET-OMat, first guess at the structure, which DFT may not use (24 atoms): 13 s on 4 vCPUs (Intel Xeon).", "The learned potential PET-OMat, screening and relaxations of candidate slabs, 4 runs: from 2.6 min (at most 128 atoms, 1 face) to 16 min (at most 128 atoms, 14 faces) on 16 vCPUs (AMD EPYC), summing to 27 min.", "r²SCAN relaxation in a fixed cell, 2 runs (48 atoms, 9 k-points, cell with vacuum): 48 s (7 steps) and 65 s (9 steps) on 4 vCPUs.", "r²SCAN relaxation in a fixed cell, 3 runs (cell with vacuum): from 32 s (72 atoms, 9 k-points, 7 steps) to 2.1 min (144 atoms, 6 k-points, 7 steps) on 16 vCPUs (AMD EPYC), summing to 3.3 min.", "r²SCAN relaxation in a fixed cell (96 atoms, 6 k-points, cell with vacuum, 6 steps): 5 s on one H100 GPU.", "r²SCAN single point, 7 runs: from 15 s (24 atoms, 48 k-points) to 2.7 min (96 atoms, 6 k-points, cell with vacuum) on 4 vCPUs, summing to 6.2 min.", "r²SCAN single point, 5 runs (cell with vacuum): from 9 s (48 atoms, 6 k-points) to 68 s (144 atoms, 6 k-points) on 16 vCPUs (AMD EPYC), summing to 2.4 min.", "r²SCAN single point with band energies, 3 runs (cell with vacuum): from 48 s (72 atoms, 12 k-points, bands at 22 k-points) to 2.5 min (144 atoms, 6 k-points, bands at 17 k-points) on 16 vCPUs (AMD EPYC), summing to 4.3 min.", "r²SCAN single point with band energies, 2 runs (24 atoms, bands at 1 k-point): 12 s (18 k-points) and 13 s (24 k-points) on 4 vCPUs (AMD EPYC).", "HSE06 single point with band energies (24 atoms, 18 k-points, bands at 5 k-points): 28 s on 16 vCPUs (AMD EPYC).", "HSE06 single point, 2 runs (48 atoms, 6 k-points, cell with vacuum): 11 to 16 min each on 16 vCPUs (AMD EPYC).", "HSE06 single point (96 atoms, 2 k-points, cell with vacuum): 54 min on 32 vCPUs (AMD EPYC).", "Together these used 47 vCPU-hours and 5 s of an H100.", "These runs were for 3 cuts of its faces together."]}}